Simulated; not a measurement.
{"formula": "C18H26N6O10", "space_group": "P-1", "property": "electric field gradients and quadrupole couplings", "method": {"name": "r²SCAN+rVV10", "program": "dft", "known_error": "In our tests on 74 crystals, 83 quadrupole couplings of various elements lay typically 10% from the measured ones, and within 25% four times in five, though small ones can be far off."}, "notes": ["The gradients are for atoms at rest. Vzz is the tensor's principal value of largest size. A coupling is the size of eQVzz/h, for the isotope's tabulated quadrupole moment Q (Stone, IAEA, INDC(NDS)-0833, 2021). A site's number counts its element's sites in the structure's order.", "Our tests had no ²H, and no ¹⁴N in a molecule. Where water or a CH₃, NH₃ or NH₄ group turns, a measured coupling is an average, and can be far smaller.", "The remaining notes are on the crystal's structure and ground state.", "In a crystal of molecules, the gap in r²SCAN+rVV10 was typically 35 to 45% narrower than by G₀W₀ in our tests."], "caution": "Some of these results are doubtful; see the notes after them.", "structure": {"cell": {"a": 6.989, "b": 6.97, "c": 10.394, "alpha": 97.76, "beta": 93.05, "gamma": 97.36}, "sites": [["C", "2i", 0.0432, 0.3955, 0.1045], ["C", "2i", 0.1209, 0.9526, 0.2752], ["C", "2i", 0.1488, 0.5296, 0.912], ["C", "2i", 0.2551, 0.6325, 0.5313], ["C", "2i", 0.2789, 0.086, 0.3553], ["C", "2i", 0.3108, 0.2665, 0.9958], ["C", "2i", 0.3988, 0.1943, 0.8719], ["C", "2i", 0.4519, 0.7359, 0.5553], ["C", "2i", 0.4577, 0.1713, 0.3252], ["H", "2i", 0.0228, 0.2611, 0.1478], ["H", "2i", 0.0248, 0.2396, 0.917], ["H", "2i", 0.0698, 0.4833, 0.403], ["H", "2i", 0.1499, 0.5022, 0.1659], ["H", "2i", 0.157, 0.1028, 0.5422], ["H", "2i", 0.2044, 0.4942, 0.8174], ["H", "2i", 0.2539, 0.6376, 0.9738], ["H", "2i", 0.2728, 0.1433, 0.0487], ["H", "2i", 0.2886, 0.1024, 0.8036], ["H", "2i", 0.4097, 0.3788, 0.0586], ["H", "2i", 0.4792, 0.3134, 0.7187], ["H", "2i", 0.5068, 0.1029, 0.9002], ["H", "2i", 0.484, 0.8334, 0.7684], ["O", "2i", 0.0151, 0.1257, 0.668], ["O", "2i", 0.1379, 0.9251, 0.1535], ["O", "2i", 0.1434, 0.63, 0.6196], ["O", "2i", 0.2091, 0.5478, 0.4115], ["O", "2i", 0.4907, 0.3506, 0.8138], ["N", "2i", 0.1263, 0.3502, 0.9762], ["N", "2i", 0.2716, 0.1332, 0.4857], ["N", "2i", 0.4316, 0.241, 0.542]], "relaxed_in": "r²SCAN+rVV10", "starting_structure": "a measured one from the Crystallography Open Database"}, "values": {"sites": {"C1": {"Vzz_1e21_V_per_m2": 3.51, "asymmetry": 0.33}, "C2": {"Vzz_1e21_V_per_m2": 3.35, "asymmetry": 0.1}, "C3": {"Vzz_1e21_V_per_m2": 3.54, "asymmetry": 0.45}, "C4": {"Vzz_1e21_V_per_m2": 3.6, "asymmetry": 0.77}, "C5": {"Vzz_1e21_V_per_m2": -2.17, "asymmetry": 0.13}, "C6": {"Vzz_1e21_V_per_m2": 4.1, "asymmetry": 0.19}, "C7": {"Vzz_1e21_V_per_m2": 3.32, "asymmetry": 0.34}, "C8": {"Vzz_1e21_V_per_m2": -1.24, "asymmetry": 0.29}, "C9": {"Vzz_1e21_V_per_m2": 2.11, "asymmetry": 0.18}, "H1": {"Vzz_1e21_V_per_m2": 2.68, "asymmetry": 0.06, "isotope": "2H", "quadrupole_coupling_size_MHz": 0.185, "highest_NQR_line_MHz": 0.141}, "H2": {"Vzz_1e21_V_per_m2": 1.41, "asymmetry": 0.02, "isotope": "2H", "quadrupole_coupling_size_MHz": 0.097, "highest_NQR_line_MHz": 0.073}, "H3": {"Vzz_1e21_V_per_m2": 2.27, "asymmetry": 0.18, "isotope": "2H", "quadrupole_coupling_size_MHz": 0.157, "highest_NQR_line_MHz": 0.125}, "H4": {"Vzz_1e21_V_per_m2": 2.54, "asymmetry": 0.06, "isotope": "2H", "quadrupole_coupling_size_MHz": 0.175, "highest_NQR_line_MHz": 0.134}, "H5": {"Vzz_1e21_V_per_m2": 2.51, "asymmetry": 0.17, "isotope": "2H", "quadrupole_coupling_size_MHz": 0.174, "highest_NQR_line_MHz": 0.138}, "H6": {"Vzz_1e21_V_per_m2": 2.66, "asymmetry": 0.07, "isotope": "2H", "quadrupole_coupling_size_MHz": 0.184, "highest_NQR_line_MHz": 0.141}, "H7": {"Vzz_1e21_V_per_m2": 2.64, "asymmetry": 0.07, "isotope": "2H", "quadrupole_coupling_size_MHz": 0.183, "highest_NQR_line_MHz": 0.14}, "H8": {"Vzz_1e21_V_per_m2": 2.46, "asymmetry": 0.1, "isotope": "2H", "quadrupole_coupling_size_MHz": 0.17, "highest_NQR_line_MHz": 0.132}, "H9": {"Vzz_1e21_V_per_m2": 2.58, "asymmetry": 0.07, "isotope": "2H", "quadrupole_coupling_size_MHz": 0.178, "highest_NQR_line_MHz": 0.137}, "H10": {"Vzz_1e21_V_per_m2": 2.52, "asymmetry": 0.09, "isotope": "2H", "quadrupole_coupling_size_MHz": 0.174, "highest_NQR_line_MHz": 0.135}, "H11": {"Vzz_1e21_V_per_m2": 3.23, "asymmetry": 0.17, "isotope": "2H", "quadrupole_coupling_size_MHz": 0.223, "highest_NQR_line_MHz": 0.177}, "H12": {"Vzz_1e21_V_per_m2": 2.58, "asymmetry": 0.04, "isotope": "2H", "quadrupole_coupling_size_MHz": 0.178, "highest_NQR_line_MHz": 0.135}, "H13": {"Vzz_1e21_V_per_m2": 3.09, "asymmetry": 0.04, "isotope": "2H", "quadrupole_coupling_size_MHz": 0.213, "highest_NQR_line_MHz": 0.162}, "O1": {"Vzz_1e21_V_per_m2": -13.0, "asymmetry": 0.52, "isotope": "17O", "quadrupole_coupling_size_MHz": 8.07, "highest_NQR_line_MHz": 2.31}, "O2": {"Vzz_1e21_V_per_m2": -11.4, "asymmetry": 0.75, "isotope": "17O", "quadrupole_coupling_size_MHz": 7.06, "highest_NQR_line_MHz": 1.95}, "O3": {"Vzz_1e21_V_per_m2": -12.8, "asymmetry": 0.45, "isotope": "17O", "quadrupole_coupling_size_MHz": 7.9, "highest_NQR_line_MHz": 2.28}, "O4": {"Vzz_1e21_V_per_m2": 12.5, "asymmetry": 0.18, "isotope": "17O", "quadrupole_coupling_size_MHz": 7.75, "highest_NQR_line_MHz": 2.31}, "O5": {"Vzz_1e21_V_per_m2": 16.2, "asymmetry": 0.99, "isotope": "17O", "quadrupole_coupling_size_MHz": 10.1, "highest_NQR_line_MHz": 2.67}, "N1": {"Vzz_1e21_V_per_m2": -3.78, "asymmetry": 0.05, "Vzz_axis": "towards a neighbouring H", "isotope": "14N", "quadrupole_coupling_size_MHz": 1.87, "highest_NQR_line_MHz": 1.42}, "N2": {"Vzz_1e21_V_per_m2": 5.21, "asymmetry": 0.53, "Vzz_axis": "at 76° to the line to its nearest atom, an H", "isotope": "14N", "quadrupole_coupling_size_MHz": 2.58, "highest_NQR_line_MHz": 2.27}, "N3": {"Vzz_1e21_V_per_m2": -8.35, "asymmetry": 0.62, "Vzz_axis": "at 68° to its shortest bond (to N)", "isotope": "14N", "quadrupole_coupling_size_MHz": 4.13, "highest_NQR_line_MHz": 3.74}}}, "ground_state": {"method": "r²SCAN+rVV10", "program": "dft", "energy_above_hull_meV_per_atom": 198, "magnetic_order": "none"}, "notes_on_the_results": {"notes": ["By Löwdin's projections, N1's p orbital along the axis of Vzz holds 1.40 electrons, and the two across it 1.21 each on average; N2's p orbital along the axis of Vzz holds 1.08 electrons, and the two across it 1.38 each on average; N3's p orbital along the axis of Vzz holds 1.51 electrons, and the two across it 1.12 each on average. These counts move charge from anions to cations, so they compare only between sites with like neighbours, and to about 0.03 electron. In our tests such counts followed large changes of a gradient, but not always those of about 10%.", "Where the asymmetry is near 1, Vzz's sign and axis say little."]}, "run_times": {"this_property": ["r²SCAN+rVV10 single point with electric field gradients (60 atoms, 90 k-points): 21 s on 16 vCPUs (Intel Xeon).", "r²SCAN+rVV10 single point (60 atoms, 90 k-points): 41 s on 16 vCPUs (Intel Xeon).", "Together these used 17 vCPU-minutes."]}}